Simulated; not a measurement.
{"material": "HfRh on Si(001)", "family": "metallic compounds on silicon and germanium", "design": {"semiconductor": "Si", "face": "(001)", "contact": "HfRh"}, "name": "HfRh on Si(001)", "semiconductor": "Si", "semiconductor_face": "(001)", "contact": "HfRh", "contact_structure": "relaxed from COD 1522742", "contact_space_group": "Pm-3m", "spin": "none, so any magnetic order is left out", "terminating_element": null, "segregated_element": null, "method": "Periodic cells of alternating semiconductor and contact, each with two interfaces and its own orientation of the contact, which takes the strain. The learned potential PET-MAD chose each cell's endings and arrangement. Our DFT code then relaxed all but the semiconductor's middle in r²SCAN (PAW, 480 eV). A barrier joins r²SCAN's Fermi level to the bulk's HSE06 band edges through the electrostatic potential in that middle, with spin–orbit coupling in the valence edge. It and the interface energy are means of the cell's two interfaces. The interface energy is against the bulk semiconductor and the strained contact, whose strain energy is the learned potential's, at the chemical potentials given, which are in the middle of any range that is left free, and against the pure element for any added atoms. That with no reservoir has each cell at the potentials that favour it least, of those that the two crystals allow. A relaxation has settled once its forces are under 0.12 eV/Å and the next step promises under 0.03 eV, or once they are under 0.35 eV/Å and two steps have gained under 0.03 eV.", "check_against_measurements": {"summary": "This method failed its comparison with measurements on such contacts. Against published barriers of 12 compound contacts on Si and Ge, half of them sputtered nitrides and most with one reading, it was 0.30 eV off (root mean square). The difference between two contacts was 0.36 eV off, which is worse than the 0.26 eV of predicting none, and had the right sign in only 7 of 18 pairs that differ by 0.2 eV or more. Three of the nitrides, including the worst miss, had an amorphous layer at the interface, which the calculation lacks, but it fails without them too. SiGe and interface energies are unchecked. So these values are this method's, and aren't known to be a real contact's.", "properties": {}}, "notes": ["every interface is clean and at 0 K; the search lets the outer 3 to 4 Å of each crystal mix, which for a reactive metal can take up most or all of the contact, as that may be only 11 Å thick", "the search is short and can miss the lowest arrangement, and the barriers have no image lowering or band bending", "the k-mesh is shifted to leave out the zone's centre, so states at a band's very edge aren't sampled; a negative barrier means that the Fermi level lies in the band, and its size is rough", "VASP supplied the band edges' small steps from the k-mesh to the true extrema, and the spin–orbit shift"], "caution": "Some of these results are doubtful; see the notes after them.", "electron_barrier_eV": 0.44, "hole_barrier_eV": 0.68, "hse06_band_gap_eV": 1.12, "interface_energy_J_per_m2": 0.14, "interface_energy_with_no_reservoir_J_per_m2": 0.6, "values_are": "means over the cells", "cells_without_a_result": 0, "barrier_standard_error_eV": 0.07, "barrier_standard_error_is": "from the 0.14 eV by which such a contact's cells usually scatter", "chemical_potentials_against_the_elements_eV": {"Si": 0.0, "Hf": -0.87, "Rh": -0.87}, "cells": [{"contact_face": "(100)", "contact_strains_percent": [5.7, 5.7], "area_angstrom2": 59.2, "formula": "Hf21Rh28Si69", "electron_barrier_eV": 0.6, "hole_barrier_eV": 0.52, "interface_energy_J_per_m2": -0.13, "rough_electron_barriers_at_the_semiconductors_upper_and_lower_faces_from_the_field_in_its_middle_eV": [0.49, 0.7], "depth_of_the_deepest_atom_whose_bonding_differs_from_the_bulks_angstrom": 4.1, "k_mesh": [4, 4, 1], "largest_force_eV_per_angstrom": 0.05, "relaxation_settled": true, "thickest_mixed_layer_angstrom": 3.6, "contact_atoms": 49, "contact_atoms_over_3.6_angstrom_from_the_semiconductors": 24, "structure_from_the_learned_potential": {"lattice_angstrom": [[7.693, 0.0, 0.0], [0.0, 7.693, 0.0], [-1.774, -1.672, 36.605]], "species": ["Rh", "Rh", "Rh", "Rh", "Rh", "Hf", "Hf", "Hf", "Hf", "Hf", "Si", "Rh", "Si", "Si", "Rh", "Rh", "Si", "Rh", "Si", "Rh", "Rh", "Si", "Si", "Rh", "Si", "Si", "Si", "Si", "Si", "Si", "Si", "Si", "Si", "Si", "Si", "Si", "Si", "Si", "Si", "Si", "Si", "Si", "Si", "Si", "Si", "Si", "Si", "Si", "Si", "Si", "Si", "Si", "Si", "Si", "Si", "Si", "Si", "Si", "Si", "Si", "Si", "Si", "Si", "Si", "Si", "Si", "Si", "Si", "Si", "Si", "Si", "Si", "Si", "Si", "Si", "Si", "Si", "Si", "Si", "Si", "Si", "Rh", "Si", "Si", "Hf", "Si", "Si", "Si", "Rh", "Rh", "Rh", "Rh", "Rh", "Hf", "Hf", "Hf", "Hf", "Hf", "Rh", "Rh", "Rh", "Rh", "Rh", "Hf", "Hf", "Hf", "Hf", "Hf", "Rh", "Rh", "Rh", "Rh", "Rh", "Hf", "Hf", "Hf", "Hf", "Hf"], "cartesian_positions_angstrom": [[1.984, 4.732, -15.382], [3.786, 1.388, -15.288], [0.709, 7.685, -15.357], [5.59, 6.331, -15.349], [7.181, 2.859, -14.956], [3.568, 6.016, -13.643], [4.858, 3.277, -13.539], [7.561, 5.36, -13.688], [1.892, 2.86, -13.525], [6.25, 0.483, -13.35], [1.376, 7.694, -13.07], [3.548, 0.881, -12.609], [7.127, 2.983, -12.376], [3.561, 4.58, -11.331], [5.959, 5.079, -11.176], [1.07, 4.301, -11.274], [7.676, 6.756, -11.253], [0.789, 1.421, -11.135], [4.723, 7.18, -10.929], [2.371, 6.634, -10.889], [5.503, 1.895, -10.952], [3.09, 2.281, -10.721], [7.221, 3.19, -9.863], [3.819, 0.652, -8.988], [1.314, 5.699, -8.899], [6.543, 5.635, -8.882], [1.595, 1.882, -8.827], [5.677, 1.963, -8.527], [5.867, 7.545, -7.569], [1.877, 7.589, -7.563], [1.866, 3.84, -7.526], [5.805, 3.943, -7.354], [3.796, 3.874, -6.135], [3.876, -0.011, -6.215], [0.036, 3.842, -6.058], [0.019, 0.0, -6.097], [3.846, 5.77, -4.76], [3.846, 1.923, -4.76], [0.0, 5.77, -4.76], [0.0, 1.923, -4.76], [5.77, 1.923, -3.4], [5.77, 5.77, -3.4], [1.923, 1.923, -3.4], [1.923, 5.77, -3.4], [5.77, 3.846, -2.04], [5.77, 7.693, -2.04], [1.923, 3.846, -2.04], [1.923, 7.693, -2.04], [0.0, 0.0, -0.68], [0.0, 3.846, -0.68], [3.846, 0.0, -0.68], [3.846, 3.846, -0.68], [0.0, 1.923, 0.68], [0.0, 5.77, 0.68], [3.846, 1.923, 0.68], [3.846, 5.77, 0.68], [1.923, 5.77, 2.04], [1.923, 1.923, 2.04], [5.77, 5.77, 2.04], [5.77, 1.923, 2.04], [1.923, 7.693, 3.4], [1.923, 3.846, 3.4], [5.77, 7.693, 3.4], [5.77, 3.846, 3.4], [3.846, 3.846, 4.76], [3.846, 0.0, 4.76], [0.0, 3.846, 4.76], [0.0, 0.0, 4.76], [3.841, 5.785, 6.102], [3.839, 1.912, 6.147], [7.701, 5.775, 6.118], [7.695, 1.908, 6.136], [5.763, 5.799, 7.427], [5.773, 1.9, 7.476], [1.936, 5.762, 7.493], [1.913, 1.859, 7.544], [5.788, 3.879, 8.746], [5.861, -0.016, 8.836], [1.73, 3.86, 8.844], [2.028, 7.583, 9.003], [3.916, 3.529, 10.142], [7.507, 4.197, 10.268], [4.131, 7.498, 10.422], [7.626, 7.654, 10.477], [1.85, 1.94, 10.737], [5.454, 5.385, 11.078], [1.648, 5.199, 11.305], [6.776, 2.231, 11.218], [2.403, 7.306, 12.232], [4.526, 1.702, 11.851], [7.352, 6.134, 12.343], [3.597, 4.442, 12.353], [0.814, 3.385, 12.7], [4.794, 6.928, 13.363], [7.695, 0.833, 13.481], [6.031, 3.812, 13.518], [2.959, 2.238, 13.862], [1.692, 5.509, 14.14], [5.396, 1.411, 14.992], [6.737, 6.122, 15.226], [3.939, 4.574, 15.234], [0.474, 3.151, 15.442], [1.863, 0.239, 15.417], [2.77, 2.45, 16.945], [7.342, 0.77, 16.756], [4.244, 6.979, 16.595], [1.151, 5.434, 17.032], [5.916, 3.829, 16.718], [4.993, 1.492, 18.35], [2.118, 0.037, 18.366], [6.467, 6.186, 18.236], [3.606, 4.815, 18.241], [0.492, 2.813, 18.37], [2.744, 2.284, 20.077], [7.473, 0.6, 19.914], [4.34, 6.958, 19.925], [1.279, 5.274, 19.96], [5.81, 3.76, 19.763]]}, "structure_relaxed_in_r2scan": {"lattice_angstrom": [[7.693, 0.0, 0.0], [0.0, 7.693, 0.0], [-1.806, -1.711, 36.776]], "species": ["Rh", "Rh", "Rh", "Rh", "Rh", "Hf", "Hf", "Hf", "Hf", "Hf", "Si", "Rh", "Si", "Si", "Rh", "Rh", "Si", "Rh", "Si", "Rh", "Rh", "Si", "Si", "Rh", "Si", "Si", "Si", "Si", "Si", "Si", "Si", "Si", "Si", "Si", "Si", "Si", "Si", "Si", "Si", "Si", "Si", "Si", "Si", "Si", "Si", "Si", "Si", "Si", "Si", "Si", "Si", "Si", "Si", "Si", "Si", "Si", "Si", "Si", "Si", "Si", "Si", "Si", "Si", "Si", "Si", "Si", "Si", "Si", "Si", "Si", "Si", "Si", "Si", "Si", "Si", "Si", "Si", "Si", "Si", "Si", "Si", "Rh", "Si", "Si", "Hf", "Si", "Si", "Si", "Rh", "Rh", "Rh", "Rh", "Rh", "Hf", "Hf", "Hf", "Hf", "Hf", "Rh", "Rh", "Rh", "Rh", "Rh", "Hf", "Hf", "Hf", "Hf", "Hf", "Rh", "Rh", "Rh", "Rh", "Rh", "Hf", "Hf", "Hf", "Hf", "Hf"], "cartesian_positions_angstrom": [[1.922, 4.771, -15.524], [3.824, 1.422, -15.397], [0.838, 7.715, -15.437], [5.59, 6.4, -15.486], [7.094, 2.773, -14.972], [3.445, 6.195, -13.854], [4.773, 3.368, -13.528], [7.5, 5.421, -13.772], [1.794, 2.881, -13.701], [6.214, 0.571, -13.461], [1.285, 7.812, -13.112], [3.554, 0.925, -12.724], [7.079, 3.092, -12.392], [3.514, 4.799, -11.57], [5.946, 5.155, -11.171], [1.059, 4.245, -11.179], [7.524, 6.872, -11.338], [0.643, 1.456, -11.148], [4.638, 7.188, -11.082], [2.195, 6.665, -11.125], [5.453, 1.882, -11.038], [2.93, 2.575, -11.084], [7.064, 3.184, -9.833], [3.342, 0.942, -9.543], [1.242, 5.791, -8.938], [6.48, 5.7, -8.858], [1.42, 2.088, -8.821], [5.295, 1.797, -8.64], [5.86, 7.578, -7.464], [1.958, 7.678, -7.605], [1.858, 3.971, -7.507], [5.811, 3.839, -7.473], [3.811, 3.874, -6.153], [3.868, -0.043, -6.156], [0.002, 3.842, -6.075], [0.072, 0.013, -6.126], [3.846, 5.77, -4.76], [3.846, 1.923, -4.76], [0.0, 5.77, -4.76], [0.0, 1.923, -4.76], [5.77, 1.923, -3.4], [5.77, 5.77, -3.4], [1.923, 1.923, -3.4], [1.923, 5.77, -3.4], [5.77, 3.846, -2.04], [5.77, 7.693, -2.04], [1.923, 3.846, -2.04], [1.923, 7.693, -2.04], [0.0, 0.0, -0.68], [0.0, 3.846, -0.68], [3.846, 0.0, -0.68], [3.846, 3.846, -0.68], [0.0, 1.923, 0.68], [0.0, 5.77, 0.68], [3.846, 1.923, 0.68], [3.846, 5.77, 0.68], [1.923, 5.77, 2.04], [1.923, 1.923, 2.04], [5.77, 5.77, 2.04], [5.77, 1.923, 2.04], [1.923, 7.693, 3.4], [1.923, 3.846, 3.4], [5.77, 7.693, 3.4], [5.77, 3.846, 3.4], [3.846, 3.846, 4.76], [3.846, 0.0, 4.76], [0.0, 3.846, 4.76], [0.0, 0.0, 4.76], [3.85, 5.79, 6.106], [3.842, 1.911, 6.142], [7.705, 5.773, 6.127], [7.712, 1.907, 6.129], [5.765, 5.789, 7.442], [5.785, 1.903, 7.457], [1.949, 5.773, 7.506], [1.924, 1.877, 7.543], [5.761, 3.858, 8.748], [5.88, -0.002, 8.829], [1.729, 3.869, 8.858], [2.027, 7.61, 9.01], [3.914, 3.522, 10.168], [7.48, 4.196, 10.276], [4.164, 7.538, 10.422], [7.629, 7.687, 10.506], [1.82, 1.983, 10.798], [5.436, 5.363, 11.104], [1.643, 5.153, 11.287], [6.708, 2.265, 11.23], [2.386, 7.268, 12.116], [4.454, 1.739, 11.836], [7.347, 6.14, 12.322], [3.577, 4.438, 12.375], [0.778, 3.392, 12.732], [4.802, 6.937, 13.325], [7.657, 0.861, 13.491], [5.983, 3.834, 13.547], [2.929, 2.209, 13.935], [1.694, 5.602, 14.075], [5.411, 1.332, 15.013], [6.776, 6.129, 15.255], [3.883, 4.56, 15.275], [0.493, 3.209, 15.465], [1.808, 0.261, 15.508], [2.703, 2.484, 17.042], [7.308, 0.776, 16.809], [4.25, 7.003, 16.595], [1.207, 5.408, 16.97], [5.914, 3.863, 16.738], [4.796, 1.516, 18.421], [2.011, 0.01, 18.425], [6.7, 6.158, 18.32], [3.724, 4.854, 18.224], [0.315, 2.876, 18.396], [2.691, 2.218, 20.176], [7.44, 0.611, 19.976], [4.351, 6.973, 19.925], [1.325, 5.251, 19.94], [5.749, 3.774, 19.818]]}}, {"contact_face": "(111)", "contact_strains_percent": [0.3, -3.5], "area_angstrom2": 88.8, "formula": "Hf31Rh37Si95", "electron_barrier_eV": 0.44, "hole_barrier_eV": 0.68, "interface_energy_J_per_m2": 0.13, "depth_of_the_deepest_atom_whose_bonding_differs_from_the_bulks_angstrom": 5.5, "k_mesh": [4, 2, 1], "largest_force_eV_per_angstrom": 0.084, "relaxation_settled": true, "thickest_mixed_layer_angstrom": 2.1, "contact_atoms": 68, "contact_atoms_over_3.6_angstrom_from_the_semiconductors": 33, "structure_from_the_learned_potential": {"lattice_angstrom": [[-7.693, 0.0, 0.0], [-3.846, -11.539, 0.0], [1.46, 4.701, 33.408]], "species": ["Hf", "Hf", "Hf", "Hf", "Hf", "Rh", "Rh", "Rh", "Rh", "Rh", "Hf", "Hf", "Hf", "Hf", "Rh", "Rh", "Rh", "Rh", "Hf", "Si", "Si", "Si", "Si", "Si", "Rh", "Hf", "Si", "Si", "Si", "Si", "Si", "Si", "Si", "Si", "Si", "Si", "Si", "Si", "Si", "Si", "Si", "Si", "Si", "Si", "Si", "Si", "Si", "Si", "Si", "Si", "Si", "Si", "Si", "Si", "Si", "Si", "Si", "Si", "Si", "Si", "Si", "Si", "Si", "Si", "Si", "Si", "Si", "Si", "Si", "Si", "Si", "Si", "Si", "Si", "Si", "Si", "Si", "Si", "Si", "Si", "Si", "Si", "Si", "Si", "Si", "Si", "Si", "Si", "Si", "Si", "Si", "Si", "Si", "Si", "Si", "Si", "Si", "Si", "Si", "Si", "Si", "Si", "Si", "Si", "Si", "Rh", "Si", "Si", "Si", "Rh", "Si", "Si", "Si", "Rh", "Si", "Si", "Si", "Si", "Si", "Rh", "Rh", "Rh", "Rh", "Hf", "Hf", "Hf", "Hf", "Hf", "Rh", "Rh", "Rh", "Rh", "Rh", "Hf", "Hf", "Hf", "Hf", "Hf", "Rh", "Rh", "Rh", "Rh", "Rh", "Hf", "Hf", "Hf", "Hf", "Hf", "Rh", "Rh", "Rh", "Rh", "Rh", "Hf", "Hf", "Hf", "Hf", "Hf", "Rh", "Rh", "Rh", "Rh", "Rh"], "cartesian_positions_angstrom": [[-6.397, -1.608, -13.839], [-2.618, -3.756, -13.677], [-6.406, -6.319, -13.676], [-6.47, -10.474, -13.615], [-10.655, -8.426, -13.641], [-3.832, -10.96, -13.299], [-3.874, -1.282, -12.846], [-7.727, -3.716, -12.852], [-3.808, -5.986, -12.799], [-8.043, -8.418, -12.858], [-1.277, -1.254, -11.813], [-9.382, -10.748, -11.646], [-8.486, -5.973, -11.37], [-5.419, -4.262, -11.377], [-2.578, -3.563, -11.141], [-10.417, -8.053, -11.089], [-6.306, -1.779, -11.132], [-6.768, -10.698, -10.876], [-5.647, -7.468, -10.75], [-4.375, -9.913, -11.14], [-3.328, -5.822, -10.429], [-3.852, -1.479, -10.415], [-8.074, -8.638, -10.385], [-7.92, -3.347, -10.231], [-7.106, -5.288, -9.192], [-7.697, -0.202, -9.161], [-9.901, -9.47, -9.042], [-1.995, -2.09, -8.982], [-5.669, -9.691, -8.96], [-5.549, -1.855, -8.815], [-4.863, -5.746, -8.702], [-9.433, -5.763, -8.669], [-5.757, -7.699, -7.629], [-5.766, -3.818, -7.55], [-1.986, -0.027, -7.475], [-9.534, -11.412, -7.494], [-9.654, -7.74, -7.444], [-1.982, -3.836, -7.397], [-7.68, -7.705, -6.171], [-7.692, -3.84, -6.132], [-3.884, -7.709, -6.128], [-3.904, -3.838, -6.09], [-3.847, 0.012, -6.09], [0.017, -0.004, -6.123], [-7.693, -5.77, -4.76], [-7.693, -1.923, -4.76], [-3.846, -5.77, -4.76], [-3.846, -1.923, -4.76], [-7.693, -9.616, -4.76], [-3.846, -9.616, -4.76], [-5.77, -9.616, -3.4], [-5.77, -5.77, -3.4], [-9.616, -9.616, -3.4], [-1.923, -5.77, -3.4], [-1.923, -1.923, -3.4], [-5.77, -1.923, -3.4], [-5.77, -7.693, -2.04], [-5.77, -3.846, -2.04], [-9.616, -7.693, -2.04], [-1.923, -3.846, -2.04], [-1.923, 0.0, -2.04], [-5.77, 0.0, -2.04], [0.0, 0.0, -0.68], [-3.846, -7.693, -0.68], [-3.846, 0.0, -0.68], [-7.693, -7.693, -0.68], [-7.693, -3.846, -0.68], [-3.846, -3.846, -0.68], [-3.846, -9.616, 0.68], [-3.846, -5.77, 0.68], [-7.693, -9.616, 0.68], [-7.693, -5.77, 0.68], [-7.693, -1.923, 0.68], [-3.846, -1.923, 0.68], [-5.77, -1.923, 2.04], [-9.616, -9.616, 2.04], [-1.923, -1.923, 2.04], [-5.77, -9.616, 2.04], [-5.77, -5.77, 2.04], [-1.923, -5.77, 2.04], [-5.77, 0.0, 3.4], [-9.616, -7.693, 3.4], [-1.923, 0.0, 3.4], [-5.77, -7.693, 3.4], [-5.77, -3.846, 3.4], [-1.923, -3.846, 3.4], [-3.846, -3.846, 4.76], [-3.846, 0.0, 4.76], [-7.693, -3.846, 4.76], [0.0, 0.0, 4.76], [-3.846, -7.693, 4.76], [-7.693, -7.693, 4.76], [-3.834, -1.917, 6.078], [-7.677, -9.641, 6.09], [-7.668, -1.905, 6.084], [-3.819, -9.634, 6.203], [-3.881, -5.788, 6.128], [-7.726, -5.749, 6.139], [-5.771, -1.785, 7.411], [-1.971, -5.745, 7.488], [-5.8, -5.816, 7.495], [-1.884, -1.825, 7.411], [-5.84, -9.58, 7.553], [-9.481, -9.541, 7.591], [-6.61, -7.761, 8.841], [-3.758, -10.278, 8.721], [-2.077, -3.775, 8.756], [-8.995, -7.568, 8.848], [-5.818, -3.782, 8.788], [-3.859, -1.994, 8.844], [-6.074, -11.519, 8.928], [-9.163, -11.476, 9.134], [-7.771, -2.924, 9.755], [-5.415, -5.998, 9.949], [-7.692, -0.682, 10.054], [-3.8, -8.516, 10.371], [-7.589, -9.891, 10.457], [-3.964, -3.839, 10.454], [-8.032, -6.094, 10.625], [-5.565, -1.823, 11.008], [-5.239, -10.51, 11.138], [-1.595, -4.034, 11.169], [-9.186, -8.138, 11.283], [-2.95, -1.291, 11.569], [-3.206, -6.152, 11.809], [-6.206, -7.913, 11.78], [-10.041, -10.665, 11.743], [-6.421, -4.225, 11.848], [-8.033, -1.525, 12.358], [-7.572, -10.397, 12.896], [-3.798, -8.544, 13.074], [-3.994, -3.686, 12.944], [-8.084, -5.979, 13.064], [-5.493, -1.467, 13.69], [-4.972, -10.843, 13.768], [-1.336, -3.602, 13.818], [-8.855, -8.326, 13.98], [-5.301, -6.155, 14.085], [-6.246, -8.545, 14.955], [-2.773, -5.976, 14.703], [-6.485, -3.798, 14.868], [-2.776, -1.388, 14.306], [-10.101, -10.663, 14.872], [-7.853, -1.438, 15.819], [-7.526, -10.832, 15.737], [-3.718, -8.455, 15.831], [-7.757, -6.048, 15.85], [-3.849, -3.632, 15.681], [-4.983, -10.689, 16.93], [-8.784, -8.515, 16.804], [-5.143, -6.074, 16.788], [-1.234, -3.735, 16.832], [-5.227, -1.48, 16.568], [-6.476, -3.702, 17.773], [-2.54, -1.399, 17.799], [-10.072, -10.82, 17.764], [-6.261, -8.346, 17.762], [-2.545, -6.055, 17.566], [-7.584, -1.391, 18.842], [-7.565, -10.76, 18.905], [-3.745, -8.366, 18.664], [-7.546, -6.062, 18.715], [-3.856, -3.728, 18.302]]}, "structure_relaxed_in_r2scan": {"lattice_angstrom": [[-7.693, 0.0, 0.0], [-3.846, -11.539, 0.0], [1.712, 4.765, 33.421]], "species": ["Hf", "Hf", "Hf", "Hf", "Hf", "Rh", "Rh", "Rh", "Rh", "Rh", "Hf", "Hf", "Hf", "Hf", "Rh", "Rh", "Rh", "Rh", "Hf", "Si", "Si", "Si", "Si", "Si", "Rh", "Hf", "Si", "Si", "Si", "Si", "Si", "Si", "Si", "Si", "Si", "Si", "Si", "Si", "Si", "Si", "Si", "Si", "Si", "Si", "Si", "Si", "Si", "Si", "Si", "Si", "Si", "Si", "Si", "Si", "Si", "Si", "Si", "Si", "Si", "Si", "Si", "Si", "Si", "Si", "Si", "Si", "Si", "Si", "Si", "Si", "Si", "Si", "Si", "Si", "Si", "Si", "Si", "Si", "Si", "Si", "Si", "Si", "Si", "Si", "Si", "Si", "Si", "Si", "Si", "Si", "Si", "Si", "Si", "Si", "Si", "Si", "Si", "Si", "Si", "Si", "Si", "Si", "Si", "Si", "Si", "Rh", "Si", "Si", "Si", "Rh", "Si", "Si", "Si", "Rh", "Si", "Si", "Si", "Si", "Si", "Rh", "Rh", "Rh", "Rh", "Hf", "Hf", "Hf", "Hf", "Hf", "Rh", "Rh", "Rh", "Rh", "Rh", "Hf", "Hf", "Hf", "Hf", "Hf", "Rh", "Rh", "Rh", "Rh", "Rh", "Hf", "Hf", "Hf", "Hf", "Hf", "Rh", "Rh", "Rh", "Rh", "Rh", "Hf", "Hf", "Hf", "Hf", "Hf", "Rh", "Rh", "Rh", "Rh", "Rh"], "cartesian_positions_angstrom": [[-6.362, -1.676, -13.813], [-2.602, -3.82, -13.698], [-6.436, -6.383, -13.744], [-6.608, -10.4, -13.365], [-10.894, -8.54, -13.67], [-3.916, -11.081, -13.363], [-3.826, -1.358, -12.848], [-7.666, -3.845, -12.864], [-3.74, -6.051, -12.76], [-8.209, -8.28, -13.099], [-1.252, -1.335, -11.824], [-9.455, -10.85, -11.574], [-8.454, -6.062, -11.411], [-5.331, -4.325, -11.503], [-2.588, -3.634, -11.145], [-10.299, -8.154, -11.094], [-6.29, -1.884, -11.105], [-6.623, -10.788, -10.512], [-5.557, -7.557, -10.774], [-4.403, -10.025, -11.277], [-3.237, -5.906, -10.372], [-3.851, -1.548, -10.422], [-7.943, -8.769, -10.731], [-7.88, -3.462, -10.246], [-7.021, -5.409, -9.239], [-7.711, -0.304, -9.174], [-10.416, -9.413, -9.074], [-1.969, -2.181, -9.041], [-5.358, -9.621, -8.835], [-5.514, -1.877, -8.787], [-4.803, -5.738, -8.717], [-9.308, -5.791, -8.628], [-5.778, -7.653, -7.593], [-5.799, -3.844, -7.55], [-1.967, -0.044, -7.468], [-9.546, -11.371, -7.557], [-9.669, -7.793, -7.452], [-1.998, -3.859, -7.378], [-7.709, -7.72, -6.154], [-7.712, -3.838, -6.12], [-3.883, -7.691, -6.116], [-3.931, -3.84, -6.086], [-3.859, 0.016, -6.121], [0.025, -0.012, -6.132], [-7.693, -5.77, -4.76], [-7.693, -1.923, -4.76], [-3.846, -5.77, -4.76], [-3.846, -1.923, -4.76], [-7.693, -9.616, -4.76], [-3.846, -9.616, -4.76], [-5.77, -9.616, -3.4], [-5.77, -5.77, -3.4], [-9.616, -9.616, -3.4], [-1.923, -5.77, -3.4], [-1.923, -1.923, -3.4], [-5.77, -1.923, -3.4], [-5.77, -7.693, -2.04], [-5.77, -3.846, -2.04], [-9.616, -7.693, -2.04], [-1.923, -3.846, -2.04], [-1.923, 0.0, -2.04], [-5.77, 0.0, -2.04], [0.0, 0.0, -0.68], [-3.846, -7.693, -0.68], [-3.846, 0.0, -0.68], [-7.693, -7.693, -0.68], [-7.693, -3.846, -0.68], [-3.846, -3.846, -0.68], [-3.846, -9.616, 0.68], [-3.846, -5.77, 0.68], [-7.693, -9.616, 0.68], [-7.693, -5.77, 0.68], [-7.693, -1.923, 0.68], [-3.846, -1.923, 0.68], [-5.77, -1.923, 2.04], [-9.616, -9.616, 2.04], [-1.923, -1.923, 2.04], [-5.77, -9.616, 2.04], [-5.77, -5.77, 2.04], [-1.923, -5.77, 2.04], [-5.77, 0.0, 3.4], [-9.616, -7.693, 3.4], [-1.923, 0.0, 3.4], [-5.77, -7.693, 3.4], [-5.77, -3.846, 3.4], [-1.923, -3.846, 3.4], [-3.846, -3.846, 4.76], [-3.846, 0.0, 4.76], [-7.693, -3.846, 4.76], [0.0, 0.0, 4.76], [-3.846, -7.693, 4.76], [-7.693, -7.693, 4.76], [-3.888, -1.91, 6.09], [-7.66, -9.641, 6.089], [-7.714, -1.901, 6.064], [-3.802, -9.636, 6.206], [-3.859, -5.794, 6.122], [-7.692, -5.748, 6.14], [-5.867, -1.804, 7.447], [-1.948, -5.776, 7.478], [-5.755, -5.867, 7.502], [-1.916, -1.827, 7.394], [-5.804, -9.596, 7.538], [-9.479, -9.538, 7.573], [-6.564, -7.78, 8.835], [-3.715, -10.326, 8.815], [-2.083, -3.79, 8.711], [-8.945, -7.585, 8.829], [-5.784, -3.88, 8.803], [-3.936, -1.976, 8.768], [-6.056, -11.537, 8.91], [-9.149, -11.443, 9.122], [-7.743, -2.95, 9.64], [-5.409, -6.104, 10.092], [-7.686, -0.746, 10.119], [-3.822, -8.484, 10.397], [-7.612, -9.928, 10.46], [-3.944, -3.854, 10.427], [-7.951, -6.133, 10.631], [-5.531, -1.825, 10.998], [-5.291, -10.578, 11.108], [-1.578, -4.03, 11.1], [-9.212, -8.085, 11.257], [-2.907, -1.351, 11.582], [-3.109, -6.121, 11.821], [-6.23, -8.074, 11.833], [-9.997, -10.628, 11.705], [-6.474, -4.166, 11.784], [-7.945, -1.596, 12.443], [-7.548, -10.452, 12.944], [-3.742, -8.569, 13.052], [-4.054, -3.68, 12.891], [-8.092, -5.958, 13.048], [-5.431, -1.422, 13.669], [-4.9, -10.837, 13.757], [-1.396, -3.652, 13.798], [-8.769, -8.324, 13.98], [-5.347, -6.164, 13.941], [-6.124, -8.557, 14.948], [-2.82, -5.93, 14.656], [-6.544, -3.74, 14.789], [-2.739, -1.411, 14.293], [-10.033, -10.64, 14.92], [-7.783, -1.418, 15.791], [-7.365, -10.802, 15.774], [-3.579, -8.413, 15.796], [-7.777, -6.08, 15.858], [-3.84, -3.629, 15.639], [-4.818, -10.653, 16.949], [-8.548, -8.516, 16.841], [-5.177, -5.926, 16.558], [-1.227, -3.78, 16.842], [-5.127, -1.462, 16.471], [-6.441, -3.712, 17.684], [-2.392, -1.404, 17.786], [-9.858, -10.799, 17.75], [-5.95, -8.19, 17.788], [-2.63, -6.082, 17.568], [-7.447, -1.334, 18.666], [-7.274, -10.725, 18.876], [-3.399, -8.499, 18.637], [-7.425, -6.064, 18.666], [-3.854, -3.724, 18.273]]}}, {"contact_face": "(110)", "contact_strains_percent": [2.4, -3.5], "area_angstrom2": 88.8, "formula": "Hf35Rh37Si107", "electron_barrier_eV": 0.42, "hole_barrier_eV": 0.7, "interface_energy_J_per_m2": 0.28, "depth_of_the_deepest_atom_whose_bonding_differs_from_the_bulks_angstrom": 3.8, "k_mesh": [6, 2, 1], "largest_force_eV_per_angstrom": 0.08, "relaxation_settled": true, "thickest_mixed_layer_angstrom": 3.0, "contact_atoms": 72, "contact_atoms_over_3.6_angstrom_from_the_semiconductors": 41, "structure_from_the_learned_potential": {"lattice_angstrom": [[3.846, 3.846, 0.0], [-11.539, 11.539, 0.0], [-3.654, 1.496, 37.659]], "species": ["Rh", "Rh", "Hf", "Hf", "Hf", "Hf", "Rh", "Hf", "Rh", "Hf", "Rh", "Rh", "Rh", "Si", "Rh", "Rh", "Rh", "Hf", "Rh", "Rh", "Hf", "Hf", "Hf", "Hf", "Si", "Si", "Si", "Si", "Si", "Si", "Si", "Rh", "Si", "Si", "Si", "Si", "Si", "Si", "Si", "Si", "Si", "Si", "Si", "Si", "Si", "Si", "Si", "Si", "Si", "Si", "Si", "Si", "Si", "Si", "Si", "Si", "Si", "Si", "Si", "Si", "Si", "Si", "Si", "Si", "Si", "Si", "Si", "Si", "Si", "Si", "Si", "Si", "Si", "Si", "Si", "Si", "Si", "Si", "Si", "Si", "Si", "Si", "Si", "Si", "Si", "Si", "Si", "Si", "Si", "Si", "Si", "Si", "Si", "Si", "Si", "Si", "Si", "Si", "Si", "Si", "Si", "Si", "Si", "Si", "Si", "Si", "Si", "Si", "Si", "Si", "Si", "Si", "Si", "Si", "Si", "Si", "Si", "Si", "Si", "Si", "Si", "Si", "Si", "Si", "Si", "Hf", "Rh", "Si", "Si", "Si", "Si", "Si", "Rh", "Hf", "Hf", "Si", "Hf", "Hf", "Hf", "Rh", "Rh", "Rh", "Rh", "Hf", "Rh", "Hf", "Rh", "Hf", "Rh", "Hf", "Rh", "Hf", "Hf", "Rh", "Rh", "Hf", "Rh", "Hf", "Rh", "Hf", "Rh", "Hf", "Rh", "Hf", "Rh", "Hf", "Rh", "Hf", "Rh", "Hf", "Rh", "Hf", "Rh", "Hf", "Rh", "Hf", "Rh", "Hf", "Rh"], "cartesian_positions_angstrom": [[-2.586, 7.043, -13.834], [0.708, 5.545, -13.834], [-1.311, 3.723, -13.836], [2.133, 3.121, -13.739], [-9.764, 10.592, -13.722], [-3.537, 9.469, -13.76], [0.072, 1.363, -13.827], [-6.65, 9.935, -13.646], [-7.741, 12.425, -13.592], [-4.203, 4.782, -13.542], [-5.528, 7.498, -13.483], [-4.686, 11.91, -13.36], [0.233, 3.609, -11.786], [-3.91, 7.42, -11.664], [-7.435, 14.646, -11.672], [-2.928, 3.553, -11.63], [-2.134, 9.068, -11.499], [-1.47, 6.066, -11.681], [-8.258, 10.369, -11.462], [-5.091, 9.608, -11.432], [-1.354, 1.338, -11.435], [-6.25, 12.107, -11.142], [-9.482, 12.804, -11.149], [-6.915, 7.665, -10.938], [-3.742, 5.408, -10.314], [0.2, 5.102, -9.841], [0.19, 2.67, -9.637], [-7.28, 14.004, -9.396], [-8.376, 9.337, -9.199], [-5.878, 9.705, -9.107], [-1.868, 9.55, -9.044], [-7.78, 11.61, -8.739], [-1.87, 5.747, -8.823], [-1.783, 1.894, -8.598], [-9.476, 13.483, -8.458], [-5.586, 11.616, -7.686], [-9.899, 11.326, -7.661], [-5.757, 7.723, -7.674], [-1.945, 7.726, -7.536], [-1.99, 3.885, -7.405], [1.998, 3.875, -7.199], [-7.625, 7.678, -6.168], [-7.653, 11.534, -6.221], [-3.916, 3.854, -6.1], [-3.873, 7.694, -6.184], [-11.46, 11.539, -5.975], [-0.045, 3.856, -6.068], [-7.693, 9.616, -4.76], [-7.693, 13.462, -4.76], [-3.846, 5.77, -4.76], [-3.846, 9.616, -4.76], [0.0, 1.923, -4.76], [0.0, 5.77, -4.76], [-5.77, 5.77, -3.4], [-5.77, 9.616, -3.4], [-1.923, 1.923, -3.4], [-1.923, 5.77, -3.4], [-9.616, 9.616, -3.4], [-9.616, 13.462, -3.4], [-5.77, 7.693, -2.04], [-5.77, 11.539, -2.04], [-1.923, 3.846, -2.04], [-1.923, 7.693, -2.04], [-9.616, 11.539, -2.04], [1.923, 3.846, -2.04], [-3.846, 3.846, -0.68], [-3.846, 7.693, -0.68], [-11.539, 11.539, -0.68], [0.0, 3.846, -0.68], [-7.693, 7.693, -0.68], [-7.693, 11.539, -0.68], [-3.846, 5.77, 0.68], [-3.846, 9.616, 0.68], [0.0, 1.923, 0.68], [0.0, 5.77, 0.68], [-7.693, 9.616, 0.68], [-7.693, 13.462, 0.68], [-1.923, 1.923, 2.04], [-1.923, 5.77, 2.04], [-9.616, 9.616, 2.04], [-9.616, 13.462, 2.04], [-5.77, 5.77, 2.04], [-5.77, 9.616, 2.04], [-1.923, 3.846, 3.4], [-1.923, 7.693, 3.4], [-9.616, 11.539, 3.4], [1.923, 3.846, 3.4], [-5.77, 7.693, 3.4], [-5.77, 11.539, 3.4], [-11.539, 11.539, 4.76], [0.0, 3.846, 4.76], [-7.693, 7.693, 4.76], [-7.693, 11.539, 4.76], [-3.846, 3.846, 4.76], [-3.846, 7.693, 4.76], [-0.015, 1.928, 6.131], [0.016, 5.769, 6.142], [-7.704, 9.616, 6.098], [-7.723, 13.466, 6.115], [-3.827, 5.765, 6.125], [-3.832, 9.611, 6.124], [-9.638, 9.622, 7.437], [-5.786, 9.599, 7.443], [-1.895, 9.601, 7.489], [-1.905, 5.746, 7.506], [1.896, 1.927, 7.496], [-1.913, 1.947, 7.535], [-5.815, 11.539, 8.752], [-5.777, 7.694, 8.827], [-1.875, 7.667, 8.851], [-9.637, 11.525, 8.824], [1.909, 3.851, 8.866], [-1.917, 3.861, 8.948], [-3.922, 11.495, 10.106], [-3.815, 7.73, 10.157], [-7.687, 15.347, 10.227], [-7.712, 11.549, 10.151], [0.028, 3.887, 10.305], [-0.011, 7.671, 10.313], [-7.686, 9.581, 11.405], [-3.938, 5.837, 11.538], [-3.834, 9.641, 11.542], [0.073, 1.897, 11.628], [-7.656, 13.385, 11.632], [-0.001, 5.868, 11.877], [1.96, 3.818, 12.41], [-9.52, 12.274, 12.571], [-5.811, 8.966, 12.644], [-5.803, 6.515, 12.836], [-9.523, 9.702, 12.818], [-2.152, 6.218, 12.942], [-2.33, 2.577, 13.822], [0.004, 2.243, 13.964], [-4.07, 4.737, 14.432], [-7.399, 10.586, 14.385], [-8.925, 13.341, 14.522], [-4.051, 9.817, 14.553], [-0.682, 4.825, 14.639], [-10.72, 11.255, 14.817], [-6.054, 7.926, 14.817], [-5.462, 12.302, 14.866], [-2.739, 7.4, 14.909], [1.898, 4.165, 14.993], [-2.0, 2.565, 16.57], [-5.767, 10.132, 16.879], [1.265, 2.201, 16.863], [-8.892, 10.673, 16.893], [-7.18, 12.74, 16.888], [-3.262, 5.08, 17.047], [-4.496, 7.547, 16.928], [-2.63, 9.568, 16.998], [-7.713, 8.251, 16.94], [-1.304, 7.0, 17.006], [-0.124, 4.55, 17.211], [3.492, 3.919, 17.246], [-1.661, 4.643, 19.293], [0.165, 6.715, 19.363], [1.767, 4.398, 19.222], [-0.014, 2.356, 19.384], [-4.888, 5.38, 19.328], [-2.973, 7.286, 19.303], [-7.323, 10.556, 19.222], [-5.464, 12.474, 19.25], [-4.206, 9.85, 19.278], [-6.119, 7.931, 19.289], [-10.339, 11.356, 19.252], [-8.496, 13.334, 19.338], [-1.796, 2.627, 21.586], [0.23, 4.482, 21.636], [1.526, 2.085, 21.658], [3.47, 4.016, 21.545], [-1.391, 6.842, 21.583], [-3.394, 4.996, 21.587], [-7.753, 8.344, 21.651], [-5.782, 10.276, 21.459], [-4.626, 7.649, 21.765], [-2.703, 9.461, 21.562], [-6.932, 12.982, 21.599], [-8.795, 10.965, 21.531]]}, "structure_relaxed_in_r2scan": {"lattice_angstrom": [[3.846, 3.846, 0.0], [-11.539, 11.539, 0.0], [-3.518, 1.677, 37.641]], "species": ["Rh", "Rh", "Hf", "Hf", "Hf", "Hf", "Rh", "Hf", "Rh", "Hf", "Rh", "Rh", "Rh", "Si", "Rh", "Rh", "Rh", "Hf", "Rh", "Rh", "Hf", "Hf", "Hf", "Hf", "Si", "Si", "Si", "Si", "Si", "Si", "Si", "Rh", "Si", "Si", "Si", "Si", "Si", "Si", "Si", "Si", "Si", "Si", "Si", "Si", "Si", "Si", "Si", "Si", "Si", "Si", "Si", "Si", "Si", "Si", "Si", "Si", "Si", "Si", "Si", "Si", "Si", "Si", "Si", "Si", "Si", "Si", "Si", "Si", "Si", "Si", "Si", "Si", "Si", "Si", "Si", "Si", "Si", "Si", "Si", "Si", "Si", "Si", "Si", "Si", "Si", "Si", "Si", "Si", "Si", "Si", "Si", "Si", "Si", "Si", "Si", "Si", "Si", "Si", "Si", "Si", "Si", "Si", "Si", "Si", "Si", "Si", "Si", "Si", "Si", "Si", "Si", "Si", "Si", "Si", "Si", "Si", "Si", "Si", "Si", "Si", "Si", "Si", "Si", "Si", "Si", "Hf", "Rh", "Si", "Si", "Si", "Si", "Si", "Rh", "Hf", "Hf", "Si", "Hf", "Hf", "Hf", "Rh", "Rh", "Rh", "Rh", "Hf", "Rh", "Hf", "Rh", "Hf", "Rh", "Hf", "Rh", "Hf", "Hf", "Rh", "Rh", "Hf", "Rh", "Hf", "Rh", "Hf", "Rh", "Hf", "Rh", "Hf", "Rh", "Hf", "Rh", "Hf", "Rh", "Hf", "Rh", "Hf", "Rh", "Hf", "Rh", "Hf", "Rh", "Hf", "Rh"], "cartesian_positions_angstrom": [[-2.617, 6.98, -13.846], [0.517, 5.575, -13.895], [-1.418, 3.687, -13.86], [1.952, 3.076, -13.753], [-9.904, 10.545, -13.695], [-3.467, 9.446, -13.769], [-0.079, 1.309, -13.861], [-6.702, 9.91, -13.534], [-7.873, 12.358, -13.632], [-4.239, 4.724, -13.64], [-5.477, 7.533, -13.562], [-4.731, 11.859, -13.529], [0.096, 3.641, -11.776], [-3.916, 7.392, -11.685], [-7.655, 14.612, -11.706], [-3.062, 3.565, -11.661], [-2.073, 9.024, -11.489], [-1.552, 6.052, -11.649], [-8.486, 10.368, -11.454], [-4.96, 9.592, -11.436], [-1.479, 1.356, -11.464], [-6.335, 11.969, -11.12], [-9.613, 12.754, -11.15], [-6.892, 7.679, -11.037], [-3.75, 5.382, -10.264], [0.151, 5.123, -9.815], [0.115, 2.705, -9.636], [-7.409, 13.99, -9.463], [-8.275, 9.323, -9.264], [-5.805, 9.584, -9.126], [-1.886, 9.559, -9.03], [-7.819, 11.609, -8.659], [-1.906, 5.754, -8.776], [-1.811, 1.876, -8.589], [-9.536, 13.446, -8.464], [-5.549, 11.566, -7.788], [-9.992, 11.279, -7.757], [-5.699, 7.696, -7.633], [-1.947, 7.742, -7.516], [-1.997, 3.87, -7.39], [1.98, 3.844, -7.202], [-7.624, 7.683, -6.192], [-7.573, 11.552, -6.212], [-3.919, 3.857, -6.091], [-3.854, 7.686, -6.145], [-11.459, 11.531, -5.99], [-0.053, 3.856, -6.064], [-7.693, 9.616, -4.76], [-7.693, 13.462, -4.76], [-3.846, 5.77, -4.76], [-3.846, 9.616, -4.76], [0.0, 1.923, -4.76], [0.0, 5.77, -4.76], [-5.77, 5.77, -3.4], [-5.77, 9.616, -3.4], [-1.923, 1.923, -3.4], [-1.923, 5.77, -3.4], [-9.616, 9.616, -3.4], [-9.616, 13.462, -3.4], [-5.77, 7.693, -2.04], [-5.77, 11.539, -2.04], [-1.923, 3.846, -2.04], [-1.923, 7.693, -2.04], [-9.616, 11.539, -2.04], [1.923, 3.846, -2.04], [-3.846, 3.846, -0.68], [-3.846, 7.693, -0.68], [-11.539, 11.539, -0.68], [0.0, 3.846, -0.68], [-7.693, 7.693, -0.68], [-7.693, 11.539, -0.68], [-3.846, 5.77, 0.68], [-3.846, 9.616, 0.68], [0.0, 1.923, 0.68], [0.0, 5.77, 0.68], [-7.693, 9.616, 0.68], [-7.693, 13.462, 0.68], [-1.923, 1.923, 2.04], [-1.923, 5.77, 2.04], [-9.616, 9.616, 2.04], [-9.616, 13.462, 2.04], [-5.77, 5.77, 2.04], [-5.77, 9.616, 2.04], [-1.923, 3.846, 3.4], [-1.923, 7.693, 3.4], [-9.616, 11.539, 3.4], [1.923, 3.846, 3.4], [-5.77, 7.693, 3.4], [-5.77, 11.539, 3.4], [-11.539, 11.539, 4.76], [0.0, 3.846, 4.76], [-7.693, 7.693, 4.76], [-7.693, 11.539, 4.76], [-3.846, 3.846, 4.76], [-3.846, 7.693, 4.76], [-0.019, 1.925, 6.13], [0.008, 5.767, 6.142], [-7.708, 9.615, 6.094], [-7.734, 13.461, 6.112], [-3.837, 5.767, 6.129], [-3.832, 9.607, 6.121], [-9.646, 9.618, 7.424], [-5.784, 9.583, 7.431], [-1.905, 9.609, 7.498], [-1.916, 5.742, 7.508], [1.887, 1.916, 7.5], [-1.919, 1.932, 7.533], [-5.814, 11.523, 8.726], [-5.798, 7.702, 8.844], [-1.885, 7.666, 8.848], [-9.659, 11.501, 8.825], [1.915, 3.841, 8.877], [-1.927, 3.848, 8.942], [-3.951, 11.532, 10.125], [-3.826, 7.717, 10.155], [-7.695, 15.339, 10.256], [-7.708, 11.526, 10.102], [0.019, 3.846, 10.302], [-0.017, 7.645, 10.316], [-7.776, 9.627, 11.447], [-3.943, 5.817, 11.532], [-3.858, 9.647, 11.517], [0.049, 1.884, 11.676], [-7.72, 13.322, 11.582], [-0.019, 5.822, 11.865], [1.958, 3.807, 12.464], [-9.563, 12.321, 12.683], [-5.85, 8.946, 12.572], [-5.824, 6.542, 12.782], [-9.655, 9.775, 12.868], [-2.158, 6.24, 12.931], [-2.35, 2.644, 13.827], [-0.041, 2.308, 14.022], [-4.051, 4.86, 14.444], [-7.46, 10.56, 14.37], [-8.916, 13.421, 14.601], [-4.086, 9.858, 14.524], [-0.676, 4.879, 14.63], [-10.71, 11.375, 14.979], [-6.022, 7.939, 14.763], [-5.532, 12.221, 14.84], [-2.665, 7.539, 14.849], [1.899, 4.225, 15.023], [-1.852, 2.543, 16.64], [-5.739, 10.106, 16.89], [1.357, 2.302, 16.966], [-8.832, 10.607, 16.895], [-7.166, 12.727, 16.906], [-3.198, 5.063, 17.031], [-4.462, 7.534, 16.851], [-2.587, 9.569, 16.961], [-7.686, 8.245, 16.883], [-1.256, 7.001, 16.974], [-0.066, 4.609, 17.248], [3.498, 4.086, 17.38], [-1.632, 4.646, 19.313], [0.146, 6.771, 19.366], [1.829, 4.508, 19.343], [0.073, 2.426, 19.471], [-4.875, 5.396, 19.258], [-2.98, 7.293, 19.231], [-7.348, 10.577, 19.265], [-5.393, 12.4, 19.15], [-4.206, 9.866, 19.201], [-6.114, 7.938, 19.215], [-10.245, 11.427, 19.288], [-8.412, 13.412, 19.414], [-1.753, 2.727, 21.62], [0.238, 4.587, 21.672], [1.628, 2.217, 21.694], [3.6, 4.121, 21.702], [-1.414, 6.92, 21.555], [-3.413, 5.107, 21.514], [-7.717, 8.436, 21.609], [-5.706, 10.322, 21.382], [-4.679, 7.706, 21.66], [-2.672, 9.46, 21.464], [-6.746, 13.14, 21.565], [-8.711, 11.28, 21.718]]}}, {"contact_face": "(110)", "contact_strains_percent": [4.0, -5.0], "area_angstrom2": 74.0, "formula": "Hf27Rh31Si88", "electron_barrier_eV": 0.3, "hole_barrier_eV": 0.82, "interface_energy_J_per_m2": 0.3, "rough_electron_barriers_at_the_semiconductors_upper_and_lower_faces_from_the_field_in_its_middle_eV": [0.48, 0.12], "depth_of_the_deepest_atom_whose_bonding_differs_from_the_bulks_angstrom": 4.1, "k_mesh": [6, 2, 1], "largest_force_eV_per_angstrom": 0.108, "relaxation_settled": true, "thickest_mixed_layer_angstrom": 3.0, "contact_atoms": 58, "contact_atoms_over_3.6_angstrom_from_the_semiconductors": 24, "structure_from_the_learned_potential": {"lattice_angstrom": [[3.846, 3.846, 0.0], [-11.539, 7.693, 0.0], [6.997, -1.584, 35.816]], "species": ["Rh", "Hf", "Rh", "Hf", "Hf", "Hf", "Hf", "Rh", "Rh", "Rh", "Si", "Si", "Rh", "Si", "Rh", "Si", "Si", "Hf", "Hf", "Rh", "Si", "Si", "Si", "Si", "Rh", "Si", "Hf", "Si", "Si", "Si", "Si", "Si", "Si", "Si", "Si", "Si", "Si", "Si", "Si", "Si", "Si", "Si", "Si", "Si", "Si", "Si", "Si", "Si", "Si", "Si", "Si", "Si", "Si", "Si", "Si", "Si", "Si", "Si", "Si", "Si", "Si", "Si", "Si", "Si", "Si", "Si", "Si", "Si", "Si", "Si", "Si", "Si", "Si", "Si", "Si", "Si", "Si", "Si", "Si", "Si", "Si", "Si", "Si", "Si", "Si", "Si", "Si", "Si", "Si", "Si", "Si", "Si", "Si", "Si", "Si", "Si", "Si", "Rh", "Si", "Rh", "Si", "Si", "Si", "Si", "Si", "Rh", "Si", "Hf", "Hf", "Hf", "Hf", "Rh", "Rh", "Rh", "Rh", "Si", "Hf", "Rh", "Hf", "Rh", "Rh", "Hf", "Hf", "Rh", "Hf", "Rh", "Hf", "Rh", "Hf", "Rh", "Hf", "Rh", "Hf", "Rh", "Hf", "Rh", "Hf", "Rh", "Hf", "Rh", "Hf", "Rh", "Hf", "Rh", "Hf", "Rh"], "cartesian_positions_angstrom": [[-6.645, 10.369, -14.35], [-2.939, 2.14, -14.465], [-4.187, 4.54, -14.208], [0.146, 1.487, -14.283], [-5.461, 7.574, -14.031], [-2.439, 6.666, -13.85], [-8.478, 8.458, -13.882], [-7.627, 5.857, -13.912], [-0.999, 4.156, -14.053], [2.06, 3.425, -14.092], [-2.668, 4.136, -12.252], [0.644, 3.971, -12.266], [-0.434, 6.191, -12.021], [-3.786, 8.038, -11.954], [-1.479, 1.967, -12.092], [-7.092, 7.352, -11.832], [3.518, 3.614, -12.066], [-5.775, 9.935, -11.8], [-5.108, 5.438, -11.744], [1.292, 1.636, -11.715], [-2.563, 6.189, -10.9], [-8.052, 9.332, -10.63], [-7.552, 5.732, -10.129], [-0.256, 2.623, -10.1], [1.955, 3.832, -10.06], [-0.069, 5.104, -9.97], [-3.701, 3.913, -9.548], [-5.847, 9.627, -9.031], [-9.758, 9.369, -9.056], [-5.558, 5.782, -8.936], [-1.895, 5.79, -8.629], [-1.91, 1.965, -8.646], [-5.751, 7.728, -7.613], [-9.638, 7.614, -7.534], [1.986, 3.752, -7.515], [-5.771, 3.942, -7.44], [-1.969, 3.871, -7.289], [3.87, 3.832, -6.123], [-3.89, 7.71, -6.143], [-7.675, 7.691, -6.186], [0.062, 3.84, -6.129], [-3.903, 3.852, -6.033], [0.0, 1.923, -4.76], [-7.693, 5.77, -4.76], [-7.693, 9.616, -4.76], [0.0, 5.77, -4.76], [-3.846, 5.77, -4.76], [-5.77, 9.616, -3.4], [-1.923, 5.77, -3.4], [-5.77, 5.77, -3.4], [1.923, 1.923, -3.4], [-1.923, 1.923, -3.4], [-9.616, 7.693, -2.04], [-1.923, 7.693, -2.04], [-5.77, 7.693, -2.04], [1.923, 3.846, -2.04], [-1.923, 3.846, -2.04], [-3.846, 7.693, -0.68], [0.0, 3.846, -0.68], [-3.846, 3.846, -0.68], [-7.693, 7.693, -0.68], [3.846, 3.846, -0.68], [-7.693, 5.77, 0.68], [0.0, 5.77, 0.68], [-3.846, 5.77, 0.68], [-7.693, 9.616, 0.68], [0.0, 1.923, 0.68], [-1.923, 5.77, 2.04], [1.923, 1.923, 2.04], [-1.923, 1.923, 2.04], [-5.77, 5.77, 2.04], [-5.77, 9.616, 2.04], [-1.923, 7.693, 3.4], [1.923, 3.846, 3.4], [-1.923, 3.846, 3.4], [-5.77, 7.693, 3.4], [-9.616, 7.693, 3.4], [0.0, 3.846, 4.76], [-7.693, 7.693, 4.76], [3.846, 3.846, 4.76], [-3.846, 3.846, 4.76], [-3.846, 7.693, 4.76], [0.03, 5.752, 6.134], [-7.676, 9.611, 6.171], [0.006, 1.921, 6.086], [-3.861, 5.773, 6.089], [-7.718, 5.788, 6.148], [-1.957, 5.704, 7.406], [-5.763, 5.75, 7.463], [1.887, 2.025, 7.466], [-1.848, 1.89, 7.498], [-5.767, 9.709, 7.598], [-5.289, 7.65, 8.941], [-1.895, 3.811, 8.789], [1.896, 3.87, 8.921], [-5.486, 3.708, 8.802], [-9.714, 7.974, 8.991], [-6.626, 5.767, 9.76], [-7.566, 8.017, 9.978], [-5.892, 9.693, 10.097], [-3.654, 3.072, 10.151], [-3.374, 7.274, 10.348], [-0.246, 4.418, 10.3], [-11.481, 7.618, 10.766], [-4.534, 5.332, 10.969], [1.613, 3.035, 11.092], [-7.938, 6.418, 11.717], [-1.929, 6.031, 12.395], [-2.297, 1.531, 12.295], [-8.21, 9.11, 12.379], [-5.421, 7.703, 12.198], [-6.41, 4.815, 12.376], [-3.597, 3.85, 12.47], [-0.634, 3.636, 12.638], [-9.975, 6.866, 12.752], [0.541, 1.418, 12.703], [-7.911, 6.164, 14.493], [-0.149, 5.867, 14.597], [-4.895, 5.325, 14.476], [-1.026, 1.6, 14.822], [-3.011, 7.189, 14.707], [1.039, 3.421, 14.781], [-2.175, 4.077, 14.855], [-9.132, 8.713, 14.974], [-7.347, 10.752, 14.987], [-6.122, 8.249, 14.775], [-2.39, 1.964, 17.23], [-0.508, 3.994, 17.024], [0.692, 1.35, 17.225], [2.494, 3.285, 17.205], [-1.386, 6.778, 16.841], [-3.496, 5.054, 16.974], [-4.459, 7.615, 16.909], [-6.434, 5.735, 16.803], [-7.555, 8.338, 17.167], [-5.592, 10.323, 16.996], [0.96, 3.517, 19.648], [-0.865, 1.415, 19.57], [-7.305, 10.584, 19.348], [-9.362, 8.699, 19.428], [-1.996, 4.356, 19.343], [-0.024, 6.161, 19.553], [-5.052, 5.012, 19.232], [-2.974, 6.904, 19.284], [-8.136, 5.884, 19.238], [-5.933, 7.468, 19.25]]}, "structure_relaxed_in_r2scan": {"lattice_angstrom": [[3.846, 3.846, 0.0], [-11.539, 7.693, 0.0], [6.97, -1.862, 35.905]], "species": ["Rh", "Hf", "Rh", "Hf", "Hf", "Hf", "Hf", "Rh", "Rh", "Rh", "Si", "Si", "Rh", "Si", "Rh", "Si", "Si", "Hf", "Hf", "Rh", "Si", "Si", "Si", "Si", "Rh", "Si", "Hf", "Si", "Si", "Si", "Si", "Si", "Si", "Si", "Si", "Si", "Si", "Si", "Si", "Si", "Si", "Si", "Si", "Si", "Si", "Si", "Si", "Si", "Si", "Si", "Si", "Si", "Si", "Si", "Si", "Si", "Si", "Si", "Si", "Si", "Si", "Si", "Si", "Si", "Si", "Si", "Si", "Si", "Si", "Si", "Si", "Si", "Si", "Si", "Si", "Si", "Si", "Si", "Si", "Si", "Si", "Si", "Si", "Si", "Si", "Si", "Si", "Si", "Si", "Si", "Si", "Si", "Si", "Si", "Si", "Si", "Si", "Rh", "Si", "Rh", "Si", "Si", "Si", "Si", "Si", "Rh", "Si", "Hf", "Hf", "Hf", "Hf", "Rh", "Rh", "Rh", "Rh", "Si", "Hf", "Rh", "Hf", "Rh", "Rh", "Hf", "Hf", "Rh", "Hf", "Rh", "Hf", "Rh", "Hf", "Rh", "Hf", "Rh", "Hf", "Rh", "Hf", "Rh", "Hf", "Rh", "Hf", "Rh", "Hf", "Rh", "Hf", "Rh", "Hf", "Rh"], "cartesian_positions_angstrom": [[-6.785, 10.444, -14.342], [-3.132, 2.215, -14.586], [-4.15, 4.677, -14.247], [-0.075, 1.499, -14.258], [-5.547, 7.658, -14.059], [-2.467, 6.863, -13.908], [-8.613, 8.504, -13.961], [-7.741, 5.929, -13.907], [-1.09, 4.119, -14.118], [1.857, 3.383, -14.315], [-2.679, 4.218, -12.309], [0.553, 4.021, -12.385], [-0.485, 6.27, -12.099], [-3.906, 8.078, -11.956], [-1.602, 1.918, -12.04], [-7.146, 7.379, -11.899], [3.267, 3.478, -12.183], [-5.881, 10.026, -11.711], [-5.19, 5.489, -11.756], [1.202, 1.764, -11.816], [-2.591, 6.295, -10.945], [-8.199, 9.197, -10.748], [-7.514, 5.783, -10.141], [-0.267, 2.677, -10.155], [1.895, 3.764, -9.947], [-0.019, 5.164, -10.05], [-3.614, 3.925, -9.647], [-5.8, 9.633, -9.0], [-9.804, 9.283, -9.104], [-5.521, 5.747, -8.927], [-1.877, 5.826, -8.701], [-1.856, 1.953, -8.668], [-5.742, 7.706, -7.611], [-9.637, 7.61, -7.505], [1.991, 3.731, -7.515], [-5.802, 3.931, -7.438], [-1.962, 3.879, -7.329], [3.861, 3.831, -6.114], [-3.903, 7.707, -6.124], [-7.67, 7.7, -6.179], [0.065, 3.839, -6.139], [-3.904, 3.852, -6.06], [0.0, 1.923, -4.76], [-7.693, 5.77, -4.76], [-7.693, 9.616, -4.76], [0.0, 5.77, -4.76], [-3.846, 5.77, -4.76], [-5.77, 9.616, -3.4], [-1.923, 5.77, -3.4], [-5.77, 5.77, -3.4], [1.923, 1.923, -3.4], [-1.923, 1.923, -3.4], [-9.616, 7.693, -2.04], [-1.923, 7.693, -2.04], [-5.77, 7.693, -2.04], [1.923, 3.846, -2.04], [-1.923, 3.846, -2.04], [-3.846, 7.693, -0.68], [0.0, 3.846, -0.68], [-3.846, 3.846, -0.68], [-7.693, 7.693, -0.68], [3.846, 3.846, -0.68], [-7.693, 5.77, 0.68], [0.0, 5.77, 0.68], [-3.846, 5.77, 0.68], [-7.693, 9.616, 0.68], [0.0, 1.923, 0.68], [-1.923, 5.77, 2.04], [1.923, 1.923, 2.04], [-1.923, 1.923, 2.04], [-5.77, 5.77, 2.04], [-5.77, 9.616, 2.04], [-1.923, 7.693, 3.4], [1.923, 3.846, 3.4], [-1.923, 3.846, 3.4], [-5.77, 7.693, 3.4], [-9.616, 7.693, 3.4], [0.0, 3.846, 4.76], [-7.693, 7.693, 4.76], [3.846, 3.846, 4.76], [-3.846, 3.846, 4.76], [-3.846, 7.693, 4.76], [0.032, 5.753, 6.134], [-7.666, 9.61, 6.175], [0.005, 1.918, 6.075], [-3.857, 5.774, 6.092], [-7.719, 5.793, 6.149], [-1.954, 5.705, 7.409], [-5.759, 5.764, 7.45], [1.881, 1.996, 7.45], [-1.842, 1.905, 7.493], [-5.76, 9.694, 7.6], [-5.231, 7.66, 8.918], [-1.915, 3.817, 8.815], [1.787, 3.865, 8.872], [-5.473, 3.71, 8.779], [-9.74, 7.977, 9.011], [-6.518, 5.773, 9.752], [-7.546, 8.025, 9.912], [-5.848, 9.668, 10.076], [-3.682, 3.052, 10.177], [-3.319, 7.313, 10.379], [-0.224, 4.424, 10.288], [-11.436, 7.636, 10.787], [-4.488, 5.362, 11.0], [1.679, 3.073, 11.072], [-7.889, 6.474, 11.697], [-1.906, 6.061, 12.434], [-2.274, 1.58, 12.306], [-8.176, 9.116, 12.314], [-5.376, 7.729, 12.225], [-6.406, 4.842, 12.362], [-3.583, 3.889, 12.504], [-0.599, 3.628, 12.623], [-9.966, 6.911, 12.703], [0.582, 1.444, 12.782], [-7.923, 6.223, 14.489], [-0.103, 5.882, 14.654], [-4.897, 5.395, 14.508], [-0.949, 1.638, 14.854], [-3.018, 7.257, 14.73], [1.059, 3.489, 14.775], [-2.178, 4.12, 14.894], [-9.23, 8.771, 14.943], [-7.364, 10.74, 14.914], [-6.138, 8.282, 14.782], [-2.41, 1.966, 17.296], [-0.496, 3.958, 16.984], [0.684, 1.435, 17.203], [2.603, 3.355, 17.145], [-1.393, 6.806, 16.857], [-3.515, 5.147, 16.956], [-4.469, 7.661, 16.923], [-6.491, 5.803, 16.772], [-7.543, 8.359, 17.224], [-5.735, 10.459, 17.034], [0.965, 3.47, 19.687], [-0.852, 1.411, 19.66], [-7.221, 10.623, 19.426], [-9.289, 8.824, 19.265], [-2.054, 4.288, 19.38], [-0.094, 6.04, 19.615], [-5.057, 4.922, 19.219], [-3.024, 6.86, 19.47], [-8.163, 5.716, 19.242], [-6.002, 7.339, 19.334]]}}], "notes_on_the_results": {"notes": ["in all of its cells the two crystals have mixed, so the interface isn't abrupt: the barrier there is that of the mixed layer found, and not of the contact's own crystal and face, and the interface energy includes the heat of that reaction, as far as this thin cell and short search let it go", "the search could add or remove atoms at the chemical potentials given, as if from a reservoir, and the interface energy includes what that gained; had the two crystals been their only source, with pure elements left over, the same cells would give 0.60 J/m², or less if those elements reacted in turn"]}, "run_times": ["structure search with the learned potential PET-MAD, 6 runs (118 to 184 atoms): 434 to 746 s each on 16 vCPUs (AMD EPYC, Intel Xeon).", "r²SCAN relaxation in our DFT code, 4 runs (118 to 179 atoms): 311 to 1,669 s each on 16 vCPUs (AMD EPYC, Intel Xeon).", "r²SCAN single point in our DFT code (118 atoms): 679 s on 16 vCPUs (Intel Xeon).", "r²SCAN single point in our DFT code, 3 runs (146 to 179 atoms): 166 to 232 s each on 16 vCPUs (AMD EPYC)."]}